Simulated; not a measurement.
{"formula": "Ba3SrGe2", "space_group": "Ibam", "property": "band gap under pressure", "method": {"name": "r²SCAN, from cells of slightly less and more volume with the shape and atoms relaxed, at 0 K", "program": "dft", "known_error": "In our tests of r²SCAN on nine mostly stiff crystals without moments, the gap's dE/d ln V was on average 1.0 eV from the measured one and its dE/dP 7 meV per GPa, though a soft crystal's error per GPa can be many times that."}, "caution": "Some of these results are doubtful; see the notes after them.", "structure": {"cell": {"a": 7.678, "b": 16.413, "c": 7.502}, "sites": [["Ba", "4a", 0, 0, 0.25], ["Ba", "8j", 0.2177, 0.311, 0], ["Sr", "4b", 0.5, 0, 0.25], ["Ge", "8j", 0.2341, 0.6165, 0]], "relaxed_in": "r²SCAN", "starting_structure": "a calculated one from the Alexandria database"}, "values": {"gap_slope_with_pressure_meV_per_GPa": null, "gap_slope_with_log_volume_eV": null, "least_direct_gap_slope_with_log_volume_eV": null, "hydrostatic_bulk_modulus_GPa": 17.8}, "ground_state": {"method": "r²SCAN", "program": "dft", "energy_above_hull_meV_per_atom": 54, "band_gap_eV": 0.11, "magnetic_order": "none"}, "notes_on_the_results": {"notes": ["With 1% less and more volume (steps of 0.01 in ln V), and the shape and atoms relaxed, the pressure changes by +0.18 and −0.17 GPa, which is a bulk modulus of 17.8 GPa. Each 1% of volume changes a by 0.59%, b by 0.02% and c by 0.38%.", "The r²SCAN gap changes by −33 meV when squeezed and by +25 meV when stretched. Those make no single slope. The squeezed side alone gives a dE/d ln V of 3.32 eV and the stretched side 2.53, and neither counts as a result.", "The least direct gap changes by −33 meV when squeezed and by +25 meV when stretched. Those make no single slope. The squeezed side alone gives a dE/d ln V of 3.32 eV and the stretched side 2.53, and neither counts as a result.", "The remaining notes are on the crystal's structure and ground state.", "In r²SCAN, a gap as narrow as this crystal's is often half the real one, or less."]}, "run_times": {"this_property": ["r²SCAN relaxation in a fixed cell, 6 runs (12 atoms, 75 k-points): from 9 s (1 step) to 17 s (3 steps) on 16 vCPUs (AMD EPYC), summing to 78 s.", "r²SCAN single point with band energies, 3 runs (12 atoms): from 15 s (48 k-points, bands at 76 k-points) to 19 s (75 k-points, bands at 95 k-points) on 16 vCPUs (AMD EPYC), summing to 51 s.", "Together these used 34 vCPU-minutes."]}}